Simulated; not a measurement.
{"material": "Fm-3m DyH₂(111) on Pm-3m NbRh₃(111)", "family": "joints between two conductors", "design": {"substrate": "NbRh3", "film": "DyH2", "fit": 1}, "method": "One abrupt interface between two stoichiometric slabs in vacuum, at 0 K, with the film strained to the substrate. Indices are on the axes of each space group's standard setting. Each crystal was relaxed beforehand in r²SCAN+rVV10 in VASP. The learned potential PET-MAD ranked its faces and endings, and with D3 chose the arrangement, and but for magnetic metals and some other magnets set the film's thinning and inner displacements and each slab's far face, which DFT holds as they are. r²SCAN+rVV10 in our DFT code (PAW, 480 eV, dipole correction) relaxed up to 6 Å on each side of the interface, and the same atoms of each slab alone, for up to three pairs of endings. The values are those of the pair with the highest work of separation less the cost of its two cuts, which is the potential's less what the bare slabs gain in DFT.", "check_against_measurements": {"summary": "The works were compared with published values for 30 pairs. The 6 pairs of solid elements, whose values rest on estimated surface energies, were 0.27 J/m² off (root mean square), but the 24 of a metal on a carbide, nitride or boride, mostly measured as liquid drops and then raised by 28% (the median by which the solid metals' calculated surface energies exceed their liquids' measured surface tensions), were 1.3 J/m² too high on average, and their differences hardly beat predicting none (1.15 against 1.26 J/m²). The work functions of 41 faces, nearly all of elements, were 0.31 eV off, and 0.11 eV too low on average. Works between other compounds, and the distance, are unchecked. About a fifth of the library was added after this comparison: most of its magnets, ordered alloys and semimetals, every crystal of over 24 atoms, and those with Pr, Nd or a noble gas.", "properties": {"work of separation": {"bar": "missed, with an error in a change of 1.18 J/m², against a bar of 0.45 and 1.44 for predicting no change", "least_change_taken_as_resolved": "1.45 J/m²"}, "contact potential": {"bar": "missed, with an error in a change of 0.41 eV, against a bar of 0.30 and 0.82 for predicting no change", "least_change_taken_as_resolved": "0.45 eV"}}}, "known_limit": "Where our DFT code holds a lanthanide's 4f shell in the core, it uses pslibrary's PAW files with an added f projector. That projector was set by agreement with VASP, so a repeat in VASP isn't wholly independent.", "warnings": ["The 4f electrons of Dy are held in the core, as for a trivalent atom, by pslibrary's PAW files with an added f projector that was set by agreement with VASP.", "Nothing tests how far the two crystals would react in time, or whether this interface could be grown. Other faces, endings or oxygen contents can give very different values."], "caution": "Some of these results are doubtful; see the notes after them.", "substrate": {"formula": "NbRh3", "space_group": "Pm-3m", "lattice_lengths_A": [3.86, 3.86, 3.86], "face": "(111)", "cells_in_the_ending": 1, "outer_planes_before_relaxing": "NbRh₃, NbRh₃ at 2.2 Å", "on_the_relaxed_bare_face": "each element's outermost atom lies at a depth of 0.0 Å for Rh and 0.1 Å for Nb", "bare_work_function_eV": 5.06}, "film": {"formula": "DyH2", "space_group": "Fm-3m", "lattice_lengths_A": [5.168, 5.168, 5.168], "face": "(111)", "cells_in_the_ending": 1, "outer_planes_before_relaxing": "H, Dy at 0.7 Å, H at 1.5 Å, H at 3.0 Å", "on_the_relaxed_bare_face": "each element's outermost atom lies at a depth of 0.0 Å for H and 1.0 Å for Dy", "note": "The lattice lengths are the unstrained crystal's, and the bare levels the strained film's.", "bare_work_function_eV": 3.06}, "fit": "7 cells of DyH₂(111) on 3 of NbRh₃(111), with [2-31] along [1-21], in 77.4 Å² and 156 atoms; the film is strained by −2.2% and −2.2% in the plane and +0.9% along its normal", "values": {"work_of_separation_J_per_m2": 2.87, "shortest_distance_across_A": 1.72, "contact_potential_eV": -2.0}, "standard_errors": {}, "definitions": {"work_of_separation_J_per_m2": "The energy to part the interface into two relaxed slabs, with the film still strained.", "shortest_distance_across_A": "The shortest distance between an atom of the substrate and one of the film.", "contact_potential_eV": "The film's work function less the substrate's, on the bare faces that join."}, "search": ["the learned potential PET-MAD, with D3's dispersion, relaxed 32 placings, and has a work of separation of 3.02 J/m² for this one", "NbRh₃ ends, before relaxing and in one cell of its face, in NbRh₃, NbRh₃ at 2.2 Å", "DyH₂ ends, before relaxing and in one cell of its face, in H, Dy at 0.7 Å, H at 1.5 Å, H at 3.0 Å", "the potential has no spin, and was given Y in place of Dy"], "other_endings": [], "bonding": "shortest distance across 1.72 Å (H–Rh, the film's atom first); contacts within 1.17 times their covalent radii and 0.7 Å of both atoms' shortest: H–Rh 3.9 per nm² at 1.72–1.78 Å, H–Nb 2.6 per nm² at 2.01–2.09 Å, Dy–Rh 12.9 per nm² at 2.65–3.31 Å, Dy–Nb 1.3 per nm² at 3.11 Å", "structure": {"cell_A": [[0.0, 9.454, 0.0], [-8.188, -4.727, 0.0], [0.0, 0.0, 38.4]], "symbols": "Nb Rh Rh Rh Nb Rh Rh Rh Nb Rh Rh Rh Nb Rh Rh Rh Nb Rh Rh Rh Nb Rh Rh Rh Nb Rh Rh Rh Nb Rh Rh Rh Nb Rh Rh Rh Nb Rh Rh Rh Nb Rh Rh Rh Nb Rh Rh Rh Nb Rh Rh Rh Nb Rh Rh Rh Nb Rh Rh Rh Nb Rh Rh Rh Nb Rh Rh Rh Nb Rh Rh Rh H Dy H H Dy H H Dy H H Dy H H Dy H H Dy H H Dy H H Dy H H Dy H H Dy H H Dy H H Dy H H Dy H H Dy H H Dy H H Dy H H Dy H H Dy H H Dy H H Dy H H Dy H H Dy H H Dy H H Dy H H Dy H H Dy H H Dy H H Dy H", "substrate_atoms": 72, "positions_from_the_learned_potential_A": [[-2.73, 1.58, 7.44], [-6.81, 3.93, 7.34], [-5.46, 1.6, 7.34], [-4.11, 3.93, 7.34], [-5.46, 3.15, 9.44], [-1.36, 0.79, 9.55], [-2.73, 3.16, 9.55], [-4.1, 0.79, 9.55], [-5.46, -0.0, 11.77], [-4.09, 2.36, 11.77], [-2.73, -0.0, 11.77], [-6.82, 2.36, 11.77], [-2.74, 1.58, 13.92], [-6.81, 3.94, 13.97], [-5.45, 1.58, 14.01], [-4.1, 3.93, 13.99], [-5.46, 3.14, 16.38], [-1.38, 0.81, 16.19], [-2.76, 3.13, 16.23], [-4.09, 0.79, 16.28], [-5.47, -0.06, 18.3], [-4.07, 2.35, 18.61], [-5.49, 4.76, 18.5], [-6.92, 2.28, 18.52], [-5.46, -3.15, 7.44], [-1.35, 3.93, 7.34], [-8.19, -3.13, 7.34], [-6.84, -0.79, 7.34], [-0.01, 3.15, 9.44], [-4.09, 5.51, 9.55], [-5.46, -1.57, 9.55], [-6.83, -3.94, 9.55], [0.0, 0.0, 11.77], [-6.82, -2.36, 11.77], [-5.46, 4.73, 11.77], [-1.36, 2.36, 11.77], [-5.46, -3.15, 13.9], [-1.37, 3.92, 13.98], [-8.19, -3.15, 13.98], [-6.83, -0.79, 13.99], [-0.02, 3.15, 16.34], [-4.12, 5.51, 16.18], [-5.48, -1.59, 16.18], [-6.81, -3.93, 16.19], [-8.14, 4.69, 18.21], [-6.84, -2.36, 18.55], [-0.1, 4.72, 18.43], [-1.36, 2.38, 18.51], [-8.19, 1.58, 7.44], [-4.08, -0.8, 7.34], [-2.73, 6.33, 7.34], [-1.39, -0.79, 7.34], [-2.73, -1.57, 9.44], [-6.82, 0.79, 9.55], [-0.0, 7.88, 9.55], [-1.37, 5.51, 9.55], [-2.73, 4.73, 11.77], [-1.36, 7.09, 11.77], [0.0, 4.73, 11.77], [-4.09, -2.36, 11.77], [-8.18, 1.57, 13.9], [-4.1, -0.77, 13.98], [-2.73, 6.3, 13.96], [-1.36, -0.78, 13.96], [-2.75, -1.55, 16.17], [-6.83, 0.78, 16.22], [-8.14, 3.15, 16.14], [-1.37, 5.49, 16.11], [-2.78, 4.82, 18.27], [-1.38, 7.09, 18.18], [-2.64, -0.01, 18.5], [-4.06, -2.31, 18.33], [-7.95, 3.85, 31.06], [-0.14, 1.14, 30.09], [-6.38, 5.2, 29.37], [-0.14, 1.15, 27.9], [-6.38, 5.2, 27.09], [-7.94, 3.85, 26.31], [-6.39, 5.19, 24.83], [-7.96, 3.83, 24.05], [-0.15, 1.14, 23.32], [-8.05, 3.82, 21.78], [-0.09, 1.23, 21.08], [-6.36, 5.23, 21.9], [-4.44, 4.52, 31.06], [-4.82, 6.55, 30.09], [-2.87, 5.88, 29.37], [-4.82, 6.55, 27.9], [-2.87, 5.87, 27.09], [-4.43, 4.52, 26.31], [-2.88, 5.86, 24.84], [-4.43, 4.52, 24.06], [-4.8, 6.55, 23.25], [-4.29, 4.5, 21.85], [-4.87, 6.49, 20.86], [-2.86, 5.58, 20.2], [-5.61, 1.15, 31.06], [-5.99, 3.17, 30.09], [-4.04, 2.5, 29.37], [-5.99, 3.17, 27.9], [-4.04, 2.5, 27.09], [-5.6, 1.15, 26.31], [-4.04, 2.5, 24.85], [-5.6, 1.15, 24.07], [-6.0, 3.17, 23.28], [-5.64, 1.17, 21.86], [-5.97, 3.26, 20.98], [-4.02, 2.47, 20.33], [-0.93, 5.2, 31.06], [-1.31, 7.22, 30.09], [-7.55, 1.82, 29.37], [-1.31, 7.22, 27.9], [-7.55, 1.82, 27.09], [-0.92, 5.2, 26.31], [-7.56, 1.83, 24.84], [-0.92, 5.21, 24.08], [-1.33, 7.22, 23.25], [-0.97, 5.29, 21.85], [-1.36, 7.21, 20.84], [-7.47, 1.89, 20.25], [-2.1, 1.82, 31.06], [-2.48, 3.85, 30.09], [-0.53, 3.17, 29.37], [-2.48, 3.85, 27.9], [-0.53, 3.17, 27.09], [-2.09, 1.82, 26.31], [-0.52, 3.17, 24.84], [-2.1, 1.8, 24.11], [-2.48, 3.83, 23.33], [-2.1, 1.69, 21.9], [-2.38, 3.72, 21.11], [-0.49, 3.17, 22.01], [-3.27, -1.56, 31.06], [-3.65, 0.47, 30.09], [-1.7, -0.2, 29.37], [-3.65, 0.47, 27.9], [-1.7, -0.2, 27.09], [-3.26, -1.55, 26.31], [-1.7, -0.22, 24.85], [-3.26, -1.57, 24.06], [-3.65, 0.46, 23.32], [-3.3, -1.61, 21.79], [-3.68, 0.46, 21.08], [-1.71, -0.13, 20.05], [-6.78, -2.23, 31.06], [-7.16, -0.21, 30.09], [-5.21, -0.88, 29.37], [-7.16, -0.2, 27.9], [-5.21, -0.88, 27.09], [-6.77, -2.23, 26.31], [-5.21, -0.88, 24.84], [-6.75, -2.22, 24.07], [-7.16, -0.18, 23.31], [-6.64, -2.12, 21.86], [-7.22, -0.2, 21.05], [-5.31, -0.64, 20.23]], "relaxed_positions_A": [[-2.73, 1.58, 7.44], [-6.81, 3.93, 7.34], [-5.46, 1.6, 7.34], [-4.11, 3.93, 7.34], [-5.46, 3.15, 9.44], [-1.36, 0.79, 9.55], [-2.73, 3.16, 9.55], [-4.1, 0.79, 9.55], [-5.46, 0.0, 11.77], [-4.09, 2.36, 11.77], [-2.73, 0.0, 11.77], [-6.82, 2.36, 11.77], [-2.73, 1.58, 13.95], [-6.82, 3.94, 13.98], [-5.46, 1.58, 14.01], [-4.11, 3.94, 13.99], [-5.46, 3.13, 16.39], [-1.37, 0.81, 16.19], [-2.75, 3.13, 16.24], [-4.08, 0.79, 16.29], [-5.47, -0.05, 18.32], [-4.07, 2.35, 18.61], [-5.5, 4.77, 18.54], [-6.92, 2.28, 18.54], [-5.46, -3.15, 7.44], [-1.35, 3.93, 7.34], [-8.19, -3.13, 7.34], [-6.84, -0.79, 7.34], [-0.01, 3.15, 9.44], [-4.09, 5.51, 9.55], [-5.46, -1.57, 9.55], [-6.83, -3.94, 9.55], [0.0, 0.0, 11.77], [-6.82, -2.36, 11.77], [-5.46, 4.73, 11.77], [-1.36, 2.36, 11.77], [-5.46, -3.15, 13.92], [-1.37, 3.92, 13.98], [-8.19, -3.15, 13.98], [-6.83, -0.78, 13.98], [-0.03, 3.15, 16.37], [-4.12, 5.51, 16.19], [-5.49, -1.59, 16.19], [-6.82, -3.93, 16.2], [-8.14, 4.71, 18.22], [-6.82, -2.34, 18.53], [-0.09, 4.72, 18.45], [-1.36, 2.36, 18.54], [-8.19, 1.58, 7.44], [-4.08, -0.8, 7.34], [-2.73, 6.33, 7.34], [-1.39, -0.79, 7.34], [-2.73, -1.57, 9.44], [-6.82, 0.79, 9.55], [-0.0, 7.88, 9.55], [-1.37, 5.51, 9.55], [-2.73, 4.73, 11.77], [-1.36, 7.09, 11.77], [0.0, 4.73, 11.77], [-4.09, -2.36, 11.77], [-8.18, 1.57, 13.92], [-4.1, -0.77, 13.98], [-2.74, 6.3, 13.96], [-1.37, -0.79, 13.97], [-2.75, -1.56, 16.19], [-6.82, 0.77, 16.21], [-8.15, 3.14, 16.16], [-1.37, 5.51, 16.13], [-2.77, 4.82, 18.28], [-1.38, 7.09, 18.22], [-2.64, -0.02, 18.49], [-4.07, -2.31, 18.34], [-7.93, 3.84, 31.0], [-0.13, 1.14, 30.03], [-6.37, 5.19, 29.3], [-0.13, 1.14, 27.84], [-6.37, 5.19, 27.03], [-7.93, 3.84, 26.25], [-6.38, 5.19, 24.79], [-7.97, 3.83, 24.02], [-0.12, 1.15, 23.28], [-8.03, 3.82, 21.73], [-0.05, 1.24, 21.06], [-6.35, 5.22, 21.9], [-4.43, 4.51, 31.0], [-4.81, 6.54, 30.03], [-2.86, 5.87, 29.3], [-4.81, 6.54, 27.84], [-2.86, 5.86, 27.03], [-4.42, 4.51, 26.25], [-2.86, 5.86, 24.8], [-4.41, 4.52, 24.04], [-4.79, 6.54, 23.21], [-4.28, 4.51, 21.81], [-4.86, 6.51, 20.85], [-2.86, 5.61, 20.21], [-5.59, 1.14, 31.0], [-5.98, 3.16, 30.03], [-4.03, 2.49, 29.3], [-5.98, 3.16, 27.84], [-4.03, 2.49, 27.03], [-5.59, 1.14, 26.25], [-4.03, 2.5, 24.81], [-5.59, 1.16, 24.04], [-5.99, 3.17, 23.25], [-5.62, 1.16, 21.82], [-5.95, 3.24, 20.98], [-4.02, 2.46, 20.33], [-0.92, 5.19, 31.0], [-1.3, 7.21, 30.03], [-7.54, 1.82, 29.3], [-1.3, 7.22, 27.84], [-7.54, 1.81, 27.03], [-0.91, 5.19, 26.25], [-7.54, 1.83, 24.81], [-0.91, 5.22, 24.06], [-1.33, 7.21, 23.2], [-0.97, 5.29, 21.82], [-1.35, 7.19, 20.87], [-7.46, 1.88, 20.19], [-2.09, 1.81, 31.0], [-2.47, 3.84, 30.03], [-0.52, 3.17, 29.3], [-2.47, 3.84, 27.84], [-0.52, 3.16, 27.03], [-2.08, 1.81, 26.25], [-0.51, 3.17, 24.81], [-2.1, 1.79, 24.08], [-2.46, 3.83, 23.29], [-2.08, 1.69, 21.86], [-2.39, 3.73, 21.1], [-0.48, 3.18, 22.03], [-3.26, -1.56, 31.0], [-3.64, 0.46, 30.03], [-1.69, -0.21, 29.3], [-3.64, 0.46, 27.84], [-1.69, -0.21, 27.03], [-3.25, -1.56, 26.25], [-1.7, -0.22, 24.81], [-3.26, -1.57, 24.03], [-3.65, 0.45, 23.27], [-3.29, -1.62, 21.76], [-3.65, 0.45, 21.04], [-1.66, -0.12, 19.96], [-6.76, -2.24, 31.0], [-7.15, -0.21, 30.03], [-5.2, -0.89, 29.3], [-7.15, -0.21, 27.84], [-5.2, -0.89, 27.03], [-6.76, -2.24, 26.25], [-5.2, -0.87, 24.8], [-6.73, -2.22, 24.06], [-7.14, -0.18, 23.28], [-6.63, -2.12, 21.82], [-7.21, -0.2, 21.03], [-5.29, -0.63, 20.24]], "largest_force_eV_per_A": 0.022}, "notes_on_the_results": {"warnings": ["The joined cell has rearranged, moving an atom of H in DyH₂ by 1.8 Å, and another search could end elsewhere."]}, "run_times": ["structure search with the learned potential PET-MAD and D3 (156 atoms): 264 s on 16 vCPUs (AMD EPYC).", "r²SCAN+rVV10 relaxation of a slab in our DFT code, 3 runs (72 to 156 atoms): 61 to 308 s each on 16 vCPUs (AMD EPYC, Intel Xeon).", "r²SCAN+rVV10 single point of a slab in our DFT code, 3 runs (72 to 156 atoms): 54 to 809 s each on 16 vCPUs (AMD EPYC, Intel Xeon)."]}